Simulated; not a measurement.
{"formula": "EuS", "space_group": "Fm-3m", "property": "the optical frequencies, with the atoms that move in each", "method": {"name": "lattice dynamics at Γ, starting from the crystal as relaxed in revPBE+D3", "program": "our DFT code", "run_in": "revPBE+D3", "as_run": ["Our DFT code calculated the vibrations at Γ by perturbation theory in revPBE+D3, for the relaxed crystal, in its magnetic order."], "in_general": "The harmonic frequencies at the zone centre of the primitive cell are calculated in the ground state's own method and magnetic order, for a metal or an insulator. They leave out the longitudinal shift, anharmonicity and the rest of the zone, so they can't show that a crystal is stable. Against 15 or more crystals' measurements, r²SCAN's and HSE06's highest frequency was typically 2 or 3% off, more if soft. Our DFT code gives the force constants, or VASP the forces on displaced atoms, from which our own scripts take them. The scripts impose the crystal's symmetry and the acoustic sum rule, and find the modes.", "caveats": ["The ground state's runs didn't search the filling of the open d or f shell, so a state of lower energy, perhaps with a gap, may have been missed."]}, "notes": ["Our DFT code calculated the vibrations at Γ by perturbation theory in revPBE+D3, for the relaxed crystal, in its magnetic order."], "structure": {"cell": {"a": 5.747}, "sites": [["Eu", "4a", 0, 0, 0], ["S", "4b", 0.5, 0.5, 0.5]], "relaxed_in": "revPBE+D3", "starting_structure": "a measured one from the Crystallography Open Database"}, "values": {"lowest_optical_vibration_at_Γ_in_cm⁻¹": 220, "highest_vibration_at_Γ_without_the_longitudinal_shift_in_cm⁻¹": 220}, "notes_on_the_results": {"notes": ["Optical vibrations at Γ in cm⁻¹: 220 (×3). Its kinetic energy is 83% S and 17% Eu.", "Each element's frequency in cm⁻¹, if one of its atoms moved in every primitive cell, all in step, with the other atoms held, as a root mean square over sites and directions: Eu 92 and S 200. The root mean square of all the frequencies at Γ, with the three acoustic ones as zero, is 156 cm⁻¹."]}, "run_times": {"this_calculation": ["Our DFT code, revPBE+D3 DFPT Γ-point phonons with their ground state (2 atoms, 16×16×16 k-mesh, spin-polarised): 74 s on 16 vCPUs (Intel Xeon)."]}}